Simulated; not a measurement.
{"formula": "Na2Rh2GeS6", "space_group": "C2/m", "property": "spin–orbit splittings at the band edges", "method": {"name": "r²SCAN with spin–orbit coupling", "program": "dft", "known_error": "In our tests on 11 semiconductors with no atom heavier than tellurium, r²SCAN's split-off energies were typically 5% under the measured ones (in Carrier and Wei, arXiv:cond-mat/0403409), while its gaps are usually too narrow, and its spin splittings have had only one test against measurement (Sakano et al., arXiv:1205.3005)."}, "notes": ["The bands, and so the gap, were made self-consistent with spin–orbit coupling, with no atom moved.", "The crystal has an inversion, which with time reversal keeps every level twofold, so no band's spins are split.", "Coordinates of k are in the reciprocal axes of the conventional cell.", "The remaining notes are on the crystal's structure and ground state.", "The gap in r²SCAN is typically 20 to 30% too narrow, by our tests."], "structure": {"cell": {"a": 6.101, "b": 10.642, "c": 6.874, "beta": 107.31}, "sites": [["Na", "4g", 0, 0.1659, 0], ["Rh", "4h", 0, 0.3326, 0.5], ["Ge", "2c", 0, 0, 0.5], ["S", "4i", 0.2722, 0, 0.3091], ["S", "8j", 0.233, 0.1702, 0.6912]], "relaxed_in": "r²SCAN", "starting_structure": "a calculated one from the Alexandria database"}, "values": {"r²SCAN_gap_without_the_coupling_eV": 1.89, "r²SCAN_gap_with_the_coupling_eV": 1.88, "valence_top_at": "near k = (0.57, 0.01, −0.64)", "conduction_bottom_at": "near k = (0.18, 0.51, 0.11)", "valence_spin_splitting_meV": 0, "valence_spin_splitting_coefficient_α_eV_Å": 0, "conduction_spin_splitting_meV": 0, "conduction_spin_splitting_coefficient_α_eV_Å": 0}, "ground_state": {"method": "r²SCAN", "program": "dft", "energy_above_hull_meV_per_atom": 0, "magnetic_order": "none"}, "notes_on_the_results": {"notes": ["Without the coupling, neither edge is a threefold level that lies clear of the other bands, so no split-off energy is given."]}, "run_times": {"this_property": ["r²SCAN+SOC single point with band energies (11 atoms, 45 k-points, with a search for the band edges over many further k-points): 10 s on 16 vCPUs (AMD EPYC)."]}}